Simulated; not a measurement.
{"material": "amorphous SiO₂/largely crystalline HfO₂ with an oxide layer of 75% Al and 25% Te", "family": "dipole layers between amorphous silica and largely crystalline hafnia", "design": {"dopant": "Al", "codopant": "Te", "share": 25}, "added_cations_1e14_per_cm2": {"Al": 5.44, "Te": 1.81}, "method": "Learned potentials made this structure. NEP89 quenched the two films, and PET-MAD relaxed them, and then, with every mass set to 25 u, melted the middle of the stack at 5000 K, held it at 3200 K for 4.5 ps, cooled it to 1400 K in 9 ps and then to 100 K, and relaxed it. r²SCAN at 500 eV (PAW, Γ point, dipole correction) then relaxed it for up to 12 steps, towards 0.12 eV/Å. Atoms tagged 0 stayed where the potentials put them, and those tagged 2 moved as one body. The undoped stacks' and crystalline oxides' values were calculated beforehand in the DFT code, with the same PAW files. A threshold shift is the vacuum step of a blank, which is the same stack with a layer of HfO₂, less this stack's.", "check_against_measurements": "This method missed its check: for six elements, differences between mean shifts were 0.32 V off, where 0.25 was allowed and predicting no change gives 0.44. That supports a large change's direction, and not its size. The other quantities are unchecked. Measured with Al alone, in other stacks: +40 mV for each 10¹⁴/cm² (Suarez-Segovia et al., IEEE Electron Device Letters), and +0.12 V for 0.56 nm of its oxide (Zheng et al., IEEE Transactions on Electron Devices, 2022). No measured shift was compared for Te.", "limits": "There is no silicon channel, gate metal or fixed charge, and the layer was put at the interface by hand. The potentials have no explicit long-range electrostatics. PET-MAD's energies favour large dipoles more than r²SCAN's do, so it probably exaggerates differences between layers. The slab's free faces can set its gap. The melt's height is fixed by an assumed volume for each oxide, which the added thickness mostly repeats.", "note": "This is one small glass. Its step scatters from glass to glass by 0.6 to 1.2 V, depending on the layer, so only the mean of many is a prediction. A state's shares are as the DFT code divides it among the atoms, and another division would give other shares.", "zero_of_the_shifts": "The blank only adds HfO₂ to HfO₂, which should shift nothing, yet its vacuum step lies 0.26 ± 0.05 V from that of the stack with no layer, for an unknown cause. So the zero of these shifts is unsure by about that much, and those from the blank were mostly more negative than the measured ones. This layer's mean shift is negative from the blank and positive from the stack with no layer, so the calculation doesn't show which way it moves a threshold.", "threshold_shift_of_all_cells_V": {"mean": -0.056, "standard_error": 0.079, "cells": 127, "mean_from_the_stack_with_no_layer": 0.21}, "r2SCAN": {"vacuum_step_hafnia_less_silica_eV": -1.478, "slab_gap_eV": 3.904, "highest_filled_state_shares": {"Si": 0.0, "O": 0.95, "Hf": 0.04, "Te": 0.0, "Al": 0.0}, "lowest_empty_state_shares": {"Si": 0.0, "O": 0.43, "Hf": 0.16, "Te": 0.41, "Al": 0.0}, "threshold_shift_V": 0.005, "largest_force_left_eV_per_angstrom": 0.045, "dopants": {"Al": {"effective_coordination_number": 4.01, "oxygen_bond_angstrom": 1.778, "share_of_its_oxygens_on_Si": 0.37, "share_of_its_oxygens_on_Hf": 0.63}, "Te": {"effective_coordination_number": 3.01, "oxygen_bond_angstrom": 1.894, "share_of_its_oxygens_on_Si": 0.0, "share_of_its_oxygens_on_Hf": 0.83}}, "Si_O_Si_bridges": 42, "oxygens_on_one_Si": 13, "O_O_bonds": 0}, "structure_from_the_learned_potentials": {"cell_angstrom": [10.5, 10.5, 29.0], "elements": "Si Si O O O O O Si O O Si O O O Si O O O Si O O Si Si O O O O Si O O O O Si O Si O Si O Si O O O O O Si O Si Si Si O O Si Si O O O O O O Si O O O O O Si O Si Si O Si O O O O Hf O Hf Hf Hf O O O O O O Hf Hf Hf O O O Hf Hf Hf O O O O O Hf O O O O Hf Hf O O Hf O Hf O O O Hf Hf O O O Hf Hf O O Hf O Hf Hf O Hf O Hf O O O O O O O O O O O O Te O O O Al O Al O Al O Te O O Al Al O O O O O Al", "tags": "000111010100000011001001000110110001111011011111100000000101101100010110222122122112112112122112112122221111222212121212121111222122111111112222111111111111111111111", "positions_angstrom": [[7.484, 8.54, 6.219], [7.099, 0.85, 6.207], [1.597, 6.34, 5.876], [5.669, 1.811, 11.341], [5.363, 4.312, 12.48], [8.474, 9.939, 11.461], [4.735, 9.194, 8.885], [1.628, 7.87, 11.074], [6.748, 2.186, 5.341], [0.349, 0.594, 10.897], [2.865, 2.581, 6.344], [6.34, 3.605, 7.451], [8.898, 7.745, 6.265], [1.711, 3.65, 5.907], [1.023, 4.974, 6.518], [5.766, 0.5, 7.107], [2.889, 5.134, 12.616], [8.308, 4.809, 12.146], [5.43, 6.338, 5.982], [4.28, 2.982, 5.704], [7.998, 2.03, 11.012], [6.027, 9.98, 8.357], [9.657, 0.68, 8.037], [10.216, 2.97, 11.612], [5.428, 6.012, 7.597], [2.886, 7.628, 7.833], [1.308, 4.886, 8.12], [3.853, 4.013, 11.999], [1.62, 6.472, 10.255], [9.919, 5.189, 6.326], [6.65, 0.097, 9.729], [8.63, 7.703, 13.211], [6.574, 5.019, 8.234], [10.076, 2.051, 8.832], [5.82, 3.424, 5.91], [1.577, 2.923, 10.063], [7.096, 0.69, 11.199], [3.411, 2.498, 12.461], [2.84, 6.525, 13.501], [6.456, 7.503, 5.552], [3.513, 1.239, 10.13], [9.991, 5.073, 10.11], [7.07, 8.876, 7.767], [2.168, 7.666, 12.558], [9.87, 4.526, 11.62], [6.561, 4.748, 9.788], [3.396, 3.807, 16.533], [4.128, 1.269, 11.631], [9.856, 9.821, 10.614], [3.097, 2.569, 7.943], [2.08, 8.963, 5.747], [1.762, 10.338, 6.578], [2.645, 7.499, 6.228], [8.332, 1.097, 7.227], [2.472, 10.2, 8.021], [7.482, 9.965, 5.407], [10.321, 6.966, 8.277], [2.587, 8.842, 10.242], [4.007, 6.961, 5.539], [0.591, 5.857, 9.2], [4.131, 10.389, 12.394], [2.395, 1.121, 5.823], [9.481, 9.934, 9.051], [3.88, 3.877, 10.327], [0.201, 0.15, 6.907], [9.241, 6.435, 7.156], [7.943, 5.784, 7.847], [0.235, 2.109, 10.327], [3.154, 8.936, 8.755], [0.124, 8.486, 11.06], [3.061, 2.684, 9.534], [5.884, 4.93, 5.254], [5.575, 4.16, 21.729], [5.578, 7.66, 21.722], [8.103, 0.666, 21.923], [9.369, 7.394, 19.016], [8.1, 7.664, 21.92], [4.319, 0.66, 23.306], [3.318, 0.688, 19.605], [9.568, 4.162, 23.318], [2.849, 7.657, 21.913], [9.651, 9.186, 20.055], [4.264, 10.159, 18.109], [0.328, 0.673, 21.725], [4.717, 2.9, 16.637], [2.212, 2.481, 20.143], [4.32, 4.158, 23.312], [5.26, 6.281, 17.474], [6.13, 9.357, 17.912], [5.609, 2.412, 23.686], [3.471, 7.129, 18.102], [0.324, 4.16, 21.735], [9.569, 7.663, 23.307], [6.799, 3.633, 11.328], [8.692, 4.2, 19.009], [3.169, 2.406, 23.741], [6.94, 9.77, 19.967], [5.317, 4.718, 18.77], [0.36, 9.414, 23.669], [4.271, 6.998, 14.005], [1.737, 9.41, 22.202], [0.326, 7.659, 21.724], [2.853, 0.663, 21.916], [3.17, 9.408, 23.727], [10.262, 3.105, 18.69], [2.9, 10.359, 16.346], [3.87, 7.658, 19.976], [9.054, 5.281, 14.924], [8.419, 5.918, 23.74], [9.572, 0.664, 23.31], [5.579, 0.67, 21.727], [1.733, 2.41, 22.215], [8.337, 6.115, 17.725], [5.608, 9.411, 23.674], [2.759, 9.325, 20.158], [6.985, 5.912, 22.212], [0.63, 4.453, 14.926], [8.1, 4.163, 21.932], [3.042, 5.865, 20.276], [3.17, 5.913, 23.738], [1.895, 6.746, 16.85], [6.987, 9.414, 22.21], [0.628, 7.251, 18.308], [4.708, 2.175, 19.481], [6.171, 2.578, 18.033], [8.905, 5.827, 20.15], [4.317, 7.657, 23.302], [1.732, 5.907, 22.214], [8.421, 9.413, 23.738], [3.817, 4.016, 19.923], [0.359, 5.915, 23.686], [6.985, 2.414, 22.217], [7.643, 3.757, 17.198], [2.069, 1.06, 18.041], [6.818, 0.757, 17.68], [1.254, 0.554, 15.432], [8.272, 9.022, 17.918], [7.39, 2.859, 19.731], [9.159, 10.374, 14.243], [5.707, 7.622, 19.029], [8.421, 2.412, 23.746], [5.608, 5.911, 23.678], [0.361, 2.41, 23.689], [2.849, 4.159, 21.929], [8.581, 10.481, 19.242], [2.31, 3.385, 15.438], [6.411, 5.932, 15.684], [2.233, 8.578, 16.189], [7.945, 5.25, 16.25], [6.768, 0.22, 12.782], [5.284, 10.114, 13.685], [3.72, 5.408, 16.407], [5.727, 7.378, 14.841], [0.065, 5.341, 12.834], [0.174, 0.965, 13.965], [10.142, 2.66, 14.611], [6.393, 8.736, 13.992], [1.386, 2.644, 18.538], [8.976, 6.089, 13.388], [5.544, 8.122, 16.463], [4.41, 0.022, 15.134], [1.793, 6.218, 14.714], [2.695, 3.791, 18.084], [0.606, 5.132, 16.7], [8.022, 9.339, 13.255]]}, "structure_after_r2SCAN": {"cell_angstrom": [10.5, 10.5, 29.0], "elements": "Si Si O O O O O Si O O Si O O O Si O O O Si O O Si Si O O O O Si O O O O Si O Si O Si O Si O O O O O Si O Si Si Si O O Si Si O O O O O O Si O O O O O Si O Si Si O Si O O O O Hf O Hf Hf Hf O O O O O O Hf Hf Hf O O O Hf Hf Hf O O O O O Hf O O O O Hf Hf O O Hf O Hf O O O Hf Hf O O O Hf Hf O O Hf O Hf Hf O Hf O Hf O O O O O O O O O O O O Te O O O Al O Al O Al O Te O O Al Al O O O O O Al", "tags": "000111010100000011001001000110110001111011011111100000000101101100010110222122122112112112122112112122221111222212121212121111222122111111112222111111111111111111111", "positions_angstrom": [[7.484, 8.54, 6.219], [7.099, 0.85, 6.207], [1.597, 6.34, 5.876], [5.625, 1.751, 11.381], [5.322, 4.255, 12.511], [8.455, 9.921, 11.49], [4.735, 9.194, 8.885], [1.612, 7.856, 11.082], [6.748, 2.186, 5.341], [0.325, 0.593, 10.908], [2.865, 2.581, 6.344], [6.34, 3.605, 7.451], [8.898, 7.745, 6.265], [1.711, 3.65, 5.907], [1.023, 4.974, 6.518], [5.766, 0.5, 7.107], [2.828, 5.079, 12.622], [8.248, 4.774, 12.114], [5.43, 6.338, 5.982], [4.28, 2.982, 5.704], [7.953, 1.996, 11.085], [6.027, 9.98, 8.357], [9.657, 0.68, 8.037], [10.189, 2.966, 11.601], [5.428, 6.012, 7.597], [2.886, 7.628, 7.833], [1.308, 4.886, 8.12], [3.813, 3.968, 12.018], [1.598, 6.459, 10.264], [9.919, 5.189, 6.326], [6.65, 0.093, 9.728], [8.513, 7.626, 13.203], [6.574, 5.019, 8.234], [10.076, 2.051, 8.832], [5.82, 3.424, 5.91], [1.574, 2.909, 10.072], [7.06, 0.64, 11.228], [3.355, 2.456, 12.465], [2.748, 6.455, 13.526], [6.456, 7.503, 5.552], [3.493, 1.212, 10.132], [9.967, 5.071, 10.104], [7.07, 8.876, 7.767], [2.112, 7.618, 12.579], [9.818, 4.514, 11.605], [6.548, 4.718, 9.784], [3.235, 3.657, 16.58], [4.078, 1.222, 11.647], [9.831, 9.822, 10.628], [3.097, 2.569, 7.943], [2.08, 8.963, 5.747], [1.762, 10.338, 6.578], [2.645, 7.499, 6.228], [8.332, 1.097, 7.227], [2.472, 10.2, 8.021], [7.482, 9.965, 5.407], [10.321, 6.966, 8.277], [2.588, 8.813, 10.247], [4.007, 6.961, 5.539], [0.578, 5.848, 9.2], [4.048, 10.342, 12.412], [2.395, 1.121, 5.823], [9.466, 9.944, 9.062], [3.874, 3.846, 10.343], [0.201, 0.15, 6.907], [9.241, 6.435, 7.156], [7.943, 5.784, 7.847], [0.227, 2.104, 10.33], [3.154, 8.936, 8.755], [0.116, 8.492, 11.07], [3.055, 2.662, 9.536], [5.884, 4.93, 5.254], [5.414, 3.983, 21.796], [5.416, 7.484, 21.79], [7.941, 0.49, 21.99], [9.23, 7.246, 19.055], [7.938, 7.488, 21.987], [4.157, 0.484, 23.374], [3.161, 0.531, 19.663], [9.407, 3.986, 23.385], [2.687, 7.48, 21.98], [9.501, 9.031, 20.111], [4.116, 10.017, 18.168], [0.166, 0.496, 21.792], [4.542, 2.729, 16.702], [2.046, 2.316, 20.197], [4.158, 3.982, 23.379], [5.1, 6.131, 17.523], [5.974, 9.207, 17.985], [5.447, 2.236, 23.753], [3.31, 6.963, 18.172], [0.163, 3.984, 21.802], [9.407, 7.487, 23.374], [6.738, 3.592, 11.326], [8.556, 4.07, 19.002], [3.008, 2.23, 23.808], [6.808, 9.612, 20.036], [5.149, 4.562, 18.814], [0.199, 9.238, 23.736], [4.169, 6.93, 14.056], [1.575, 9.234, 22.269], [0.165, 7.482, 21.792], [2.691, 0.487, 21.983], [3.008, 9.232, 23.794], [10.122, 2.968, 18.708], [2.769, 10.24, 16.385], [3.713, 7.486, 20.045], [8.91, 5.164, 14.916], [8.257, 5.742, 23.807], [9.41, 0.488, 23.377], [5.418, 0.494, 21.794], [1.571, 2.234, 22.282], [8.254, 5.955, 17.736], [5.446, 9.235, 23.741], [2.619, 9.159, 20.229], [6.823, 5.736, 22.279], [0.514, 4.352, 14.926], [7.938, 3.987, 21.999], [2.888, 5.693, 20.343], [3.008, 5.737, 23.805], [1.759, 6.631, 16.883], [6.826, 9.238, 22.277], [0.483, 7.142, 18.334], [4.556, 2.014, 19.541], [6.024, 2.431, 18.077], [8.757, 5.67, 20.181], [4.156, 7.481, 23.369], [1.571, 5.731, 22.281], [8.26, 9.237, 23.805], [3.664, 3.85, 19.975], [0.197, 5.738, 23.753], [6.823, 2.238, 22.284], [7.465, 3.629, 17.201], [1.929, 0.904, 18.094], [6.682, 0.606, 17.757], [1.076, 0.419, 15.516], [8.118, 8.868, 17.974], [7.254, 2.737, 19.739], [9.028, 10.295, 14.313], [5.55, 7.459, 19.09], [8.259, 2.236, 23.813], [5.447, 5.735, 23.746], [0.199, 2.234, 23.756], [2.687, 3.983, 21.996], [8.435, 10.315, 19.293], [2.161, 3.254, 15.463], [6.283, 5.84, 15.728], [2.136, 8.455, 16.23], [7.808, 5.121, 16.257], [6.673, 0.086, 12.771], [5.179, 10.021, 13.708], [3.578, 5.254, 16.455], [5.614, 7.305, 14.907], [-0.018, 5.313, 12.849], [0.062, 0.841, 14.019], [10.034, 2.539, 14.616], [6.307, 8.675, 14.095], [1.239, 2.482, 18.583], [8.871, 6.016, 13.399], [5.382, 7.995, 16.537], [4.262, -0.116, 15.15], [1.697, 6.118, 14.73], [2.536, 3.637, 18.13], [0.466, 5.023, 16.693], [7.923, 9.262, 13.29]]}, "run_times": ["melt and quench of 2 cells with the learned potential PET-MAD, 64 runs (165 atoms): 1,908 to 4,987 s each on 4 vCPUs (AMD EPYC, Intel Xeon).", "r²SCAN relaxation, 128 runs (165 atoms): 108 to 736 s each on 16 vCPUs (AMD EPYC, Intel Xeon).", "HSE06 single point, 4 runs (165 atoms): 373 to 729 s each on 16 vCPUs (AMD EPYC, Intel Xeon)."]}